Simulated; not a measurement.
{"formula": "BaMg3Ga2", "space_group": "C2/m", "property": "orbital make-up of the electronic states", "method": {"name": "r²SCAN, with Löwdin's projections of the states", "program": "our DFT code", "known_error": "In our tests on 61 crystals, our DFT code and VASP agreed within 0.05 eV on a centre and 1 point on a share nine times in ten, but another choice of orbitals often changes a share by 10 to 60% of itself, and typically moves a centre by 0.1 eV, or by 0.3 for an early metal's d and 0.7 for a metal's p."}, "notes": ["Our DFT code projects the states on free atoms' orbitals, made orthogonal by Löwdin's method, and our own script averages over energy, so counts and shares are approximate.", "A shell's centre is the mean energy of the middle 80% of its filled states, over all its element's atoms, and its marks are the means around their 10% and 90% points. Its count includes its share of the bonds, so a formally empty shell has one too.", "Energies are from the Fermi level, and states are counted down to −17 eV. A shell may have gaps between its marks, so its centre is a mean and needn't be a level. Weight in a distant band can pull a mark far out, and the centre too.", "Densities of states are of both spins, and are converged to about 5%, except beside narrow peaks and in dips. Those at the Fermi level are averaged over about 0.1 eV, so beside a steep edge they take in its tail.", "The rest of the states lies in shells that aren't named, such as most elements' outer s, or in no orbital, as between the atoms. Most metals' empty p shells aren't projected on, so their neighbours' counts and shares take in part of that weight.", "The empty d shell of Ba is projected on for the shares, and not for the counts.", "The d shell of Ba is wide enough to take in part of the neighbours' states, so its weight at the Fermi level can be too high.", "These states are calculated without spin–orbit coupling, which would split Ba 5p."], "values": {"filled_shells": {"Ba 5p": {"electrons_per_atom": 6.0, "centre_eV": -13.64, "lower_mark_eV": -13.8, "upper_mark_eV": -13.5}, "Ga 4s": {"electrons_per_atom": 1.6, "centre_eV": -5.98, "lower_mark_eV": -7.4, "upper_mark_eV": -2.4}, "Ga 4p": {"electrons_per_atom": 3.5, "centre_eV": -1.63, "lower_mark_eV": -4.4, "upper_mark_eV": -0.3}}, "states_at_the_fermi_level_per_eV_per_atom": 0.43, "mean_states_per_eV_per_atom_in_ranges_from_the_fermi_level": {"−1.5 to 0 eV": 0.56, "−0.3 to 0 eV": 0.55, "0 to 0.3 eV": 0.35, "0 to 1.5 eV": 0.33}, "shares_at_the_fermi_level_percent": {"Ga 4p": 62, "Ba 5d": 20, "Ga 4s": 2, "the rest": 16}, "states_at_the_fermi_level_per_eV_per_atom_of_its_element": {"Ba 5d": 0.52, "Ga 4s": 0.024, "Ga 4p": 0.8}}, "structure": {"cell": {"a": 16.972, "b": 4.605, "c": 8.611, "beta": 114.19}, "sites": [["Ba", "4i", 0.1534, 0, 0.0735], ["Mg", "4i", 0.037, 0, 0.3579], ["Mg", "4i", 0.3198, 0, 0.5574], ["Mg", "4i", 0.4079, 0, 0.3211], ["Ga", "4i", 0.1837, 0, 0.6701], ["Ga", "4i", 0.4811, 0, 0.8436]], "relaxed_in": "r²SCAN", "starting_structure": "a calculated one from the Alexandria database"}, "ground_state": {"method": "r²SCAN", "program": "our DFT code", "energy_above_hull_meV_per_atom": 9, "magnetic_order": "none"}, "notes_on_the_results": {"notes": ["Within 1.5 eV of the Fermi level the density of states, per eV and atom and averaged over about 0.1 eV, is highest (0.68) at −0.75 eV. It stays above half of that from −1.73 to +0.18 eV, which reaches beyond those 1.5 eV. Within 1.5 eV of the Fermi level it is lowest (0.26) at +0.90 eV."]}, "run_times": {"this_property": ["Our DFT code, r²SCAN single point with density of states, 2 runs (12 atoms, 320 k-points, 2,025-point k-mesh for the density of states): 75 to 85 s each on 16 vCPUs (AMD EPYC).", "Of these, the runs added for the analysis of the shells (methods run: r²SCAN) used 23 vCPU-minutes.", "Of these, the runs added for the analysis of the Fermi level (methods run: r²SCAN) used 20 vCPU-minutes.", "A calculation may also rest on runs that weren't added for it."]}}